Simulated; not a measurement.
{"formula": "AgAuO2", "space_group": "P2_1/c", "property": "point defect", "of": {"defect": "Ag vacancy"}, "method": {"name": "HSE06 supercell at one k-point, with the atoms held where r²SCAN left them after a search in PBEsol, and corrected for its size", "program": "VASP 6.6.1, with our DFT code for the band gap and the permittivities, and pydefect 0.10.1 for the correction"}, "notes": ["Charges from +1 to −1 were calculated, in a supercell of 64 atoms whose images lie 10.3 Å apart. There, at one mean-value k-point, away from Γ, VASP relaxed nine defect structures with PBEsol, and then, with r²SCAN, the best at each charge that the defect held. A relaxation stops, often at its first step in the second functional, once it is predicted to gain under 4 meV more in the first or 8 meV in the second, and that gain is counted. One that runs out of steps may have up to 50 meV left. The size correction (after Kumagai and Oba) uses a static permittivity of 8.6 to 17.8 by axis.", "A shallow level's depth isn't the hybrid's own, since the model takes its mass and permittivity from the study in r²SCAN.", "The remaining notes are on the crystal's structure and ground state.", "r²SCAN puts Cu's and Ag's filled d levels too high, so such a compound's gap is typically 0.8 to 1.5 eV too narrow, and can close."], "caution": "Some of these results are doubtful; see the notes after them.", "values": {"host_band_gap_eV": 1.81, "stable_charges": [0, -1], "transition_levels": [{"charges": "0/-1", "above_valence_band_eV": 0.12, "below_conduction_band_eV": 1.69, "kind": "shallow acceptor"}]}, "structure": {"cell": {"a": 5.663, "b": 3.852, "c": 5.478, "beta": 104.6}, "sites": [["Ag", "2a", 0, 0, 0], ["Au", "2d", 0.5, 0, 0.5], ["O", "4e", 0.3021, 0.2062, 0.7202]], "relaxed_in": "r²SCAN", "starting_structure": "a calculated one from the Materials Project"}, "ground_state": {"method": "r²SCAN", "program": "our DFT code", "energy_above_hull_meV_per_atom": 0, "magnetic_order": "none"}, "notes_on_the_results": {"notes": ["VASP then ran HSE06 on two of the defect's structures and on the perfect cell, with the atoms held. Those are the states that were stable in r²SCAN or might become so, and the hybrid hasn't tested any other charge. The valence-band top is the perfect cell's highest level, moved by r²SCAN's step from its k-point to the true top, and the gap of 1.8 eV is HSE06's by our DFT code. These values leave out spin–orbit coupling, which widens the ground state's gap by 0.03 eV.", "As the Fermi level rises through the gap, the defect's charge goes from 0 to −1. (0/−1) is shallow: no deeper state of its hole was found, and a hydrogen-like model with a calculated band mass of 1.1 free-electron masses binds it by roughly 0.12 eV. No positive state was found to be stable in the gap.", "Counting from the valence-band top, the study from r²SCAN's energies, in the same gap, has (0/−1) shallow, about 0.12 eV from the valence-band top by a hydrogen-like model.", "At a charge of −1, its 2 nearest O (at first 2.15 Å away) move about 0.05 Å outwards.", "In HSE06 some of the charge is in a band at a charge of 0, so that state is left out.", "These further numbers aren't settled. A state at a charge of 0 isn't counted, since some of the charge is in a band. If it is counted, then by HSE06's own states, at 0 and −1, (0/−1) lies 0.15 eV above the valence-band top. The energy of so spread a hole depends on the cell. At its one k-point, the perfect crystal's highest filled level lies 0.20 eV below the valence-band top, and the hole gains up to 0.14 eV by exchange with itself.", "The remaining notes are on the crystal's structure and ground state.", "Only estimates put some other structures of this formula higher, so one may still be lower. They rest partly on a stored DFT result in VASP's r²SCAN, shifted by a fit to the scale of our DFT code's r²SCAN, and partly on a structure that a learned potential relaxed, and DFT didn't."], "on_the_method": {"known_error": "This sort of defect wasn't checked systematically, but donors' levels deeper than 0.1 eV were 0.3 eV from measured ones on average, and anion vacancies' 0.5 eV."}}, "run_times": {"this_property": ["Our DFT code, r²SCAN single point (8 atoms, 90 k-points): 6 s on 4 vCPUs (AMD EPYC).", "Our DFT code, HSE06 single point with band energies (8 atoms, 147 k-points, bands at 3 k-points): 68 s on 16 vCPUs (AMD EPYC).", "Our DFT code, r²SCAN single point with band energies (8 atoms, 160 k-points, bands at 4 k-points): 8 s on 4 vCPUs (AMD EPYC).", "Our DFT code, r²SCAN DFPT Γ-point phonons, permittivity and Born charges with their ground state (8 atoms, 210 k-points, further k-points of its own for the field's response): 49 s on 16 vCPUs (AMD EPYC).", "pydefect, finite-size charge corrections, 10 runs: 2 to 3 s each on 4 vCPUs (AMD EPYC), summing to 27 s.", "Its runs, timed or not, include those on the perfect crystal, and the semilocal search for the defect's structures."]}}